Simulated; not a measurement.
{"fragment": "HCOOH", "formula": "CH2O2", "covered_by": "(Cp)*, 3 in the cell, or 1.6 a nm²", "abbreviations": {"Cp": "cyclopentadienyl, C5H5"}, "face": "Ir(211)", "about": "Part of a network of reactions for the thermal atomic layer deposition of Ir on itself. The slab was cut from the crystal at rev-vdW-DF2's lattice (a = 3.859 Å), and is 8.5 Å thick, with its lowest 50% of atoms held. It has (111) terraces three atoms wide, between (100) steps. In rev-vdW-DF2's tests of this slab with Cl, CO and an adatom, a finer k-mesh than the energies' moved an energy of adsorption by up to 0.008 eV (0.4%), a wider cell (where the site was the same) by 0.009 eV (0.5%), and more held layers by 0.02 eV (1.2%), where the percentages are of those energies' mean size.", "method": "Plane-wave PAW DFT in our DFT code. rev-vdW-DF2 made the structures and vibrations, from starts that learned potentials proposed, and r²SCAN+rVV10, optB88-vdW and RPBE are single points on those structures. optB88-vdW is close kin to rev-vdW-DF2, so their agreement shows little. RPBE has no dispersion, so it binds large fragments too weakly, to the slab and to each other. A star marks what is adsorbed. Energies are electronic, with no zero-point energy unless they say so. PET-MAD ran with D3 dispersion. The slab is Ir120, with its lowest 60 atoms held, in a cell of 1.82 nm² by 25 Å, with a dipole correction. Its k-mesh is 2×2 shifted for structures and 2×2 shifted for energies, which are extrapolated from a Gaussian smearing of 0.2 eV. Each energy had a search for lower electronic states. rev-vdW-DF2's also tested for a magnet, and the other methods have spin only where it found one. In a bond or a structure the slab's atoms are marked (s) and the layer's (l), and z is from the slab's highest atom under the layer alone. Atoms count as bonded within 1.22 times the sum of their covalent radii plus 0.1 Å, and hollows of different stacking aren't told apart. Wavenumbers are with the slab held still, so by the reduced mass the stretch of a bond to one of its atoms is too low, by up to about half where that atom is much the lighter. The layer is held still too, so the stretch of a heavy atom's bond to one of its light atoms can be several times too low. The layer's copies are spectators, and whatever the equation names is added to them. Every structure has that same count, which stay whole on the slab but are arranged anew, and its energy is taken against the layer alone, as its own search arranged it, which needn't be the lowest way. What is added can squeeze the spectators into the rest of a small cell, which can cost more than on a wide face at this coverage. Only a metal atom that is added, bare or in a complex, may bond to spectators, and not if one of its ligands is their like. Any other bond to one counts as another species, and so as another step. Whether such a layer would form, or last at a process's temperature, isn't tested here.", "the_layer_alone_in_rev-vdW-DF2": {"copies_by_their_bonds": {"C to 1 Ir (×5)": 3}}, "known_errors": ["Against 9 binding energies of H, O and small molecules on Ru, Rh and Ir, derived from measurements, the mean absolute error was 0.33 eV (29% of the mean size) in rev-vdW-DF2, 0.49 (43%) in r²SCAN+rVV10, 0.33 (29%) in optB88-vdW and 0.29 (25%) in RPBE. In rev-vdW-DF2, all of them were too strong. RPBE's error is mostly that of NH₃ and two alkanes, which it binds too weakly or not at all. In rev-vdW-DF2, 7 differences between them of over 0.2 eV (0.61 on average) were 25% off, and 100% had the right sign. So rev-vdW-DF2 missed our pass mark (0.2 eV and 25%, with differences under 50% off and 85% right in sign). Trends between faces are barely tested. No measured case had a halogen, a precursor or a large ligand, or was on Mo or a compound.", "That check is of clean faces. Among spectators only two values were checked, water's binding among O on Ru and CO's barrier to burning among O on Rh (with 0.44 of a layer, against the measured 0.5), and the mean absolute error was 0.18 eV (20% of the mean size) in rev-vdW-DF2, 0.33 (37%) in r²SCAN+rVV10, 0.18 (21%) in optB88-vdW and 0.27 (30%) in RPBE. These are too few for a pass.", "A lower arrangement may exist. A fragment that is no step's reactant has seldom had such a start.", "Of 161 random states and tops on covered faces, a search twice as long from another seed found one lower by over 0.1 eV for 29 (18%), by 1.12 eV at most, and only a higher one for 25. It found one for 1 of the 2 that had none.", "In 14 random cases with no spin in the narrower cells, VASP's r²SCAN+rVV10 gave the saddles' heights over their two ends within 0.008 eV of this program's on average (1.0% of their mean size), and 0.04 eV at worst."], "search": "The learned potential PET-MAD relaxed 66 starts, and then 32 changes to the lowest. Some were set aside, as it broke up (5 starts). Another learned potential relaxed the lowest again. DFT relaxed 4 of the proposed structures.", "reaction": "HCOOH(g) → HCOOH*", "its_energy_eV": {"covered": {"rev-vdW-DF2": -1.06, "r²SCAN+rVV10": -1.29, "optB88-vdW": -1.08, "RPBE": -0.32, "range": "0.97 eV, 103% of their mean size (0.23 eV without RPBE)", "signs": "agree"}, "clean": {"rev-vdW-DF2": -1.11, "r²SCAN+rVV10": -1.35, "optB88-vdW": -1.12, "RPBE": -0.47}}, "rise_from_the_clean_face_eV": {"rev-vdW-DF2": 0.06, "r²SCAN+rVV10": 0.06, "optB88-vdW": 0.04, "RPBE": 0.15, "range": "0.11 eV, of values near zero (0.02 eV without RPBE)", "signs": "agree"}, "in_rev-vdW-DF2": {"bonded": "O to 1 Ir", "bonded_on_the_clean_face": "O to 1 Ir", "bonds_to_the_slab_Å": {"O1–Ir(s)": [2.14]}, "own_bonds_Å": {"O1–C2": 1.24, "C2–H3": 1.1, "C2–O4": 1.3, "O4–H5": 1.03}, "bader_charge_e": -0.02, "bader_charges_e": {"O1": -1.1, "C2": 1.55, "H3": 0.09, "O4": -1.12, "H5": 0.55}, "work_function_eV": {"the_layer_alone": 4.24, "with_it": 3.99}, "wavenumbers_cm-1": "38 64 110 158 284 302 663 765 960 1132 1293 1342 1579 2675 3015", "to_the_nearest_spectators_Å": ["O1–H(l) 2.66", "O4–H(l) 3.28", "O4–H(l) 3.88"], "structure_Å": "O1 0.00 0.00 2.04; C2 1.09 0.23 2.59; H3 1.16 0.23 3.69; O4 2.22 0.50 2.00; H5 2.12 0.48 0.97; Ir(s) -0.20 -0.05 -0.09; H(l) -2.12 1.62 2.09; H(l) 4.42 2.93 2.11; H(l) 5.21 -1.97 2.29"}, "notes": ["Some of the clean face's values are from a cell of another width."], "run_times": ["a search for a fragment's layers with the learned potential PET-MAD (220 atoms): 7,544 s on 16 vCPUs (AMD EPYC).", "anneals by molecular dynamics, and relaxations with a learned potential, and not DFT (150 atoms): 92 s on one shared H100.", "relaxations with a learned potential, and not DFT, 2 runs (150 to 155 atoms): 2 s each on one shared H100.", "rev-vdW-DF2 relaxation of a slab in our DFT code, 8 runs (150 to 155 atoms): 296 to 1,380 s each on 16 vCPUs (AMD EPYC, Intel Xeon).", "rev-vdW-DF2 single point on a slab in our DFT code, with a search for lower electronic states, 5 runs (150 to 155 atoms): 77 to 819 s each on 16 vCPUs (AMD EPYC, Intel Xeon).", "a search for a fragment's poses with the learned potential PET-MAD (125 atoms): 1,403 s on 16 vCPUs (Intel Xeon).", "a search for a fragment's poses among spectators with the learned potential PET-MAD (155 atoms): 557 s on 16 vCPUs (Intel Xeon).", "r²SCAN+rVV10 single point on a slab in our DFT code, with a search for lower electronic states, 2 runs (150 to 155 atoms): 275 to 353 s each on 16 vCPUs (AMD EPYC, Intel Xeon).", "optB88-vdW single point on a slab in our DFT code, with a search for lower electronic states, 2 runs (150 to 155 atoms): 145 to 316 s each on 16 vCPUs (Intel Xeon).", "RPBE single point on a slab in our DFT code, with a search for lower electronic states, 2 runs (150 to 155 atoms): 76 to 156 s each on 16 vCPUs (AMD EPYC, Intel Xeon).", "rev-vdW-DF2 force constants of an adsorbate by finite differences in our DFT code (155 atoms): 2,659 s on 16 vCPUs (Intel Xeon)."]}